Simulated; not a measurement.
{"formula": "AuGaS2", "space_group": "Cc", "property": "point defect", "of": {"defect": "interstitial H"}, "method": {"name": "HSE06 supercell at one k-point, with the atoms held where r²SCAN left them after a search in PBEsol, and corrected for its size", "program": "VASP 6.6.1, with our DFT code for the band gap and the permittivities, and pydefect 0.10.1 for the correction", "known_error": "Hydrogen's levels were 0.09 eV from measured ones on average in eight semiconductors."}, "notes": ["Charges from +1 to −1 were calculated, in a supercell of 48 atoms whose images lie 10.6 Å apart. There, at one mean-value k-point, away from Γ, VASP relaxed 13 defect structures with PBEsol, and then, with r²SCAN, the best at each charge that the defect held. A relaxation stops, often at its first step in the second functional, once it is predicted to gain under 4 meV more in the first or 8 meV in the second, and that gain is counted. One that runs out of steps may have up to 50 meV left. The size correction (after Kumagai and Oba) uses a static permittivity of 8.5 to 10.8 by axis.", "Only its likeliest places were calculated, so a lower one may have been missed. Only the nearest neighbours are listed, so longer bonds may be left out.", "The remaining notes are on the crystal's structure and ground state.", "The gap in r²SCAN is typically 20 to 30% too narrow, by our tests.", "With spin–orbit coupling a gap in r²SCAN is usually too narrow, so it needn't be nearer the real one than the gap without."], "caution": "The crystal's structure or ground state is in some doubt; see the notes after the results.", "values": {"host_band_gap_eV": 2.15, "stable_charges": [1, -1], "transition_levels": [{"charges": "+1/-1", "above_valence_band_eV": 1.47, "below_conduction_band_eV": 0.68}]}, "structure": {"cell": {"a": 8.648, "b": 8.611, "c": 6.265, "beta": 131.18}, "sites": [["Au", "4a", 0, 0.0125, 0], ["Ga", "4a", 0.0865, 0.3797, 0.4597], ["S", "4a", 0.1691, 0.38, 0.1793], ["S", "4a", 0.2568, 0.1706, 0.7707]], "relaxed_in": "r²SCAN", "starting_structure": "a calculated one from the Alexandria database"}, "ground_state": {"method": "r²SCAN", "program": "our DFT code", "energy_above_hull_meV_per_atom": 34, "magnetic_order": "none"}, "notes_on_the_results": {"notes": ["VASP then ran HSE06 on four of the defect's structures and on the perfect cell, with the atoms held. Those are the states that were stable in r²SCAN or might become so, and the hybrid hasn't tested any other charge. The valence-band top is the perfect cell's highest level, moved by r²SCAN's step from its k-point to the true top, and the gap of 2.1 eV is HSE06's by our DFT code. These values leave out spin–orbit coupling, which narrows the ground state's gap by 0.15 eV.", "As the Fermi level rises through the gap, the defect's charge goes from +1 to −1. (+1/−1) lies 1.47 eV above the valence-band top and 0.68 eV below the conduction-band bottom. It takes more than one electron at once (negative U), and there the charge 0 lies 0.22 eV higher.", "Counting from the valence-band top, the study from r²SCAN's energies, in the same gap, has (+1/−1) at 1.36 eV.", "At a charge of +1, it has 1 S at 1.37 Å. At a charge of −1, it has 1 Ga at 1.66 Å and 1 Au at 1.85 Å.", "The remaining notes are on the crystal's structure and ground state.", "Learned potentials relaxed some other structures of this formula and put them higher, and DFT didn't calculate them, so one may still be lower."]}, "run_times": {"this_property": ["Our DFT code, r²SCAN single point (8 atoms, 60 k-points): 22 s on 4 vCPUs (Intel Xeon).", "Our DFT code, HSE06 single point with band energies (8 atoms, 60 k-points, bands at 4 k-points): 75 s on 16 vCPUs (Intel Xeon).", "Our DFT code, r²SCAN single point with band energies (8 atoms, 5×5×5 k-mesh, bands at 4 k-points): 6 s on 4 vCPUs (AMD EPYC).", "Our DFT code, r²SCAN DFPT Γ-point phonons, permittivity and Born charges with their ground state (8 atoms, 100 k-points, further k-points of its own for the field's response): 90 s on 16 vCPUs (Intel Xeon).", "pydefect, finite-size charge corrections, 23 runs: 2 to 4 s each on 4 vCPUs, summing to 54 s.", "Its runs, timed or not, include those on the perfect crystal, and the semilocal search for the defect's structures."]}}